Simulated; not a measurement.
{"formula": "Li4CuZnGa2", "space_group": "P-4m2", "property": "optical response and colour of a metal", "method": {"name": "r²SCAN", "program": "dft", "known_error": "In our tests on 21 metals, its reflectance near 633 nm missed the measured one by 4 percentage points in the median, but by 19 to 28 in copper, TiN and AuAl₂, and in an earlier test by 38 in VN."}, "notes": ["The spectrum is that of independent particles, without local fields or spin–orbit coupling. The free electrons' damping isn't calculated, but taken as 0.1 eV. The transitions between bands are smeared by 0.1 eV, and their lifetimes, which would smooth peaks and dips, are left out.", "A reflectance is a flat surface's at normal incidence, and the colour is that of its mirror reflection in daylight. They and ε are means over polarisations. The film is free-standing and has that mean ε, and the sunlight is AM1.5G. The sphere is far smaller than the wavelength, and a value for a range is a mean over photon energy. The dip is the lowest clear local minimum from 390 to 750 nm, and its place is only rough.", "The lowest plasmon is taken as the first energy at which ε₁ rises through zero with an ε₂ under 2, or under 5 if that zero is sharp. The strongest peak of energy loss can lie far higher."], "structure": {"cell": {"a": 4.26, "c": 6.047}, "sites": [["Li", "1a", 0, 0, 0], ["Li", "1c", 0.5, 0.5, 0.5], ["Li", "2g", 0, 0.5, 0.2422], ["Cu", "1b", 0.5, 0.5, 0], ["Zn", "1d", 0, 0, 0.5], ["Ga", "2g", 0, 0.5, 0.7614]], "relaxed_in": "r²SCAN", "starting_structure": "a calculated one from the Open Quantum Materials Database"}, "values": {"unscreened_plasma_energy_of_free_electrons_eV": 7.36, "least_unscreened_plasma_energy_over_polarisations_eV": 7.11, "polarisation_of_plasmon_and_onset": "none, as they are those of the mean ε", "lowest_plasmon_eV": 2.74, "interband_onset_eV": null, "width_of_clear_window_above_plasmon_eV": 0.0, "reflectance_percent": {"450 nm": 14, "550 nm": 86, "633 nm": 91, "650 nm": 91}, "permittivity_at_633_nm": {"ε1": -12, "ε2": 2.3}, "dip_in_reflectance": {"wavelength_nm": 440, "reflectance_percent": 6}, "interband_ε2": {"0.5 eV": 60, "0.75 eV": 27, "1 eV": 11, "1.25 eV": 6.3, "1.5 eV": 3.5, "2 eV": 1.5, "3 eV": 1.6, "5 eV": 6.0}, "plasmonic_quality_−ε1/ε2_at_633_nm": 5.4, "colour_CIELAB": {"L*": 94, "a*": -15, "b*": 55, "C*": 57}, "sunlight_absorbed_by_an_opaque_piece_percent": 19, "daylight_through_a_10_nm_film_percent": 70, "width_of_hyperbolic_range_eV": 0.0, "absorption_of_a_small_sphere_in_water_um2_per_um3": {"400 to 700 nm": 41, "700 to 1350 nm": 1.2}, "mean_interband_ε2_from_800_to_2500_nm": 18}, "ground_state": {"method": "r²SCAN", "program": "dft", "energy_above_hull_meV_per_atom": 1, "magnetic_order": "none"}, "notes_on_the_results": {"notes": ["The free electrons' plasma energy is 7.36 eV (7.5 across c and 7.1 along c). With the transitions between bands, the lowest plasmon lies at 2.74 eV, where the mean ε₁ rises through zero and ε₂, with the free electrons' part, is 1.3.", "Up to 8 eV, the mean ε₂ of the transitions between bands has a local peak of 16 at 4.0 eV. It is already over 1 at 0.3 eV, the lowest energy that is looked at, so no onset is given. But it falls under 1 higher up. Counting only energies below 5 eV, it stays there longest from 2.39 eV, and that stretch ends at 2.75 eV. It stays under 1 from the plasmon up to 2.75 eV, which is a clear window of 0.00 eV, less than the transitions are smeared by.", "Between 0.5 and 5 eV, a small sphere of it in water absorbs with its most prominent peak at 2.49 eV, where its cross-section for each volume is 206 μm² per μm³ and ε is −3.5 + 1.2i. The sphere's plasmon needs ε₁ near −3.5 and a small ε₂."]}, "run_times": {"this_property": ["r²SCAN single point with independent-particle optics (8 atoms, 490 k-points, 245-point k-mesh for the optics, 71 bands, k·p interpolation between the k-points): 40 s on 4 vCPUs (Intel Xeon)."]}}